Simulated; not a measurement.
{"formula": "PbCuAsS3", "space_group": "Pmn2_1", "property": "the gap and the moments in a hybrid functional", "method": {"name": "a hybrid functional, starting from the crystal as relaxed in r²SCAN", "program": "dft", "settings": {"hybrid": "r2SCANh"}, "run_in": "r²SCANh", "as_run": ["The DFT code calculated the crystal as relaxed in r²SCAN, with no atom moved, in r²SCANh, which has 10% exact exchange at every range, with the rest of exchange and correlation from r²SCAN."], "in_general": "Bands and any moments are made self-consistent in the hybrid from the ground state's magnetic order, with atoms held and without spin–orbit coupling. The less a crystal screens, the more exact exchange it needs. In our tests against 125 nonmagnetic solids' measured gaps, HSE06 was mostly nearer where PBE0 gave under 5 eV, which averaged 0.5 too wide. PBE0 was nearer above. Beyond 6.5 eV both fell short. The DFT code gives the levels and the moments, and our own scripts find the band edges among them.", "caveats": ["Spin–orbit coupling, which is left out, may narrow this gap. In our tests on 186 insulators with lead, pooled over methods from PBE and r²SCAN to hybrids and G₀W₀, it took 0.3 eV off the gap in the median, and up to 1.4."]}, "notes": ["The DFT code calculated the crystal as relaxed in r²SCAN, with no atom moved, in r²SCANh, which has 10% exact exchange at every range, with the rest of exchange and correlation from r²SCAN."], "structure": {"cell": {"a": 7.615, "b": 8.148, "c": 8.954}, "sites": [["Pb", "2a", 0, 0.0485, 0], ["Pb", "2a", 0, 0.419, 0.308], ["Cu", "4b", 0.239, 0.226, 0.7304], ["As", "2a", 0, -0.0002, 0.4667], ["As", "2a", 0, 0.5671, 0.8814], ["S", "2a", 0, 0.2472, 0.5828], ["S", "2a", 0, 0.7177, 0.1], ["S", "4b", 0.2249, 0.0467, 0.3039], ["S", "4b", 0.2279, 0.3953, 0.9373]], "relaxed_in": "r²SCAN", "starting_structure": "a measured one from the Crystallography Open Database"}, "values": {"band_gap_by_r²SCANh_in_eV": 1.64}, "notes_on_the_results": {"notes": ["Band gap (r²SCANh): 1.64 eV, indirect, from Γ to a point near k = (0, 0.18, 0). At their nearest, the two edges' k-points lie 0.14 Å⁻¹ apart. The least direct gap is 1.65 eV, at Γ. Spin–orbit coupling, which is left out, may narrow this gap. In our tests on 186 insulators with lead, pooled over methods from PBE and r²SCAN to hybrids and G₀W₀, it took 0.3 eV off the gap in the median, and up to 1.4. r²SCAN's own gap is 1.05 eV, and its least direct gap is 1.06 eV. Here k is in the reciprocal axes of the conventional cell."]}, "run_times": {"this_calculation": ["r²SCANh single point with band energies (24 atoms, 36 k-points, bands at 11 k-points): 6.2 min on 32 vCPUs (AMD EPYC)."]}}